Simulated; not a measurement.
{"formula": "Bi2Ti4O11", "space_group": "C2/m", "property": "vacancy", "of": {"defect": "Ti vacancy", "site": ["Ti", "4i", 0.1191, 0, 0.5331], "charge": 0}, "method": {"name": "r²SCAN supercell, relaxed in a fixed cell", "program": "dft", "known_error": "In 25 pure metals the vacancy's energy was 0.3 eV from the measured one on average and up to 1.1 eV off, and five vacancies other than O's in compounds with a gap were 0.2 to 1.1 eV too low; no alloy or metallic compound was checked, and of magnetic compounds only two oxides, whose O vacancies were 0.3 and 0.9 eV too high."}, "notes": ["Those differ slightly, which adds to the error of any difference between the runs, and can by itself fail a check.", "It is in a supercell of 85 atoms that repeats every 10.2 Å.", "In the compound the chemical potential of Ti is at most its element's, and wherever it is lower, the vacancy costs less by as much.", "Only the neutral defect was calculated, though in a crystal with a gap a charged one may cost less.", "An element's sites are numbered in the order in which the structure lists them.", "The values leave out spin–orbit coupling."], "values": {"formation_energy_with_its_atom_put_in_its_element_eV": 12.29, "the_same_with_no_atom_moved_eV": 17.15, "element_as": "ω-Ti (space group P6/mmm, lower in r²SCAN than its usual form)", "change_of_net_moment_muB": 2.0}, "structure": {"cell": {"a": 14.724, "b": 3.777, "c": 10.165, "beta": 132.8}, "sites": [["Bi", "4i", 0.3897, 0, 0.1401], ["Ti", "4i", 0.1191, 0, 0.5331], ["Ti", "4i", 0.1618, 0, 0.2184], ["O", "2a", 0, 0, 0], ["O", "4i", 0.0633, 0, 0.6684], ["O", "4i", 0.1254, 0, 0.3551], ["O", "4i", 0.2094, 0, 0.0501], ["O", "4i", 0.2995, 0, 0.7601], ["O", "4i", 0.3547, 0, 0.4291]], "relaxed_in": "r²SCAN", "starting_structure": "a calculated one from the Materials Project"}, "ground_state": {"method": "r²SCAN", "program": "dft", "energy_above_hull_meV_per_atom": 0, "magnetic_order": "none"}, "notes_on_the_results": {"notes": ["Of the sites that DFT relaxed, the cheapest is Ti1.", "Relaxing moves the nearest atoms: 6 O by between 0.72 Å inwards and 0.54 Å outwards. That counts only the distance from the site, and the whole move is up to 1.51 Å. The distances that shorten by 0.4 Å or more, to under 3.6 Å, are 1 O–Ti from 2.25 to 1.83 Å, 1 O–O from 2.62 to 1.21 Å, 2 Bi–O from 3.31 to 2.25 Å, 1 Bi–O from 3.12 to 2.29 Å, 4 Bi–Ti from 3.92 to 3.40 Å, 1 O–Ti from 4.18 to 3.50 Å and 5 more, which may include new bonds. Further out, 2 Bi and 1 Ti move by 0.7 Å.", "The crystal's gap in r²SCAN is 2.50 eV, and the vacancy leaves 2.0 empty states in it, about 1.8 eV above the valence band.", "A learned potential (PET-OMat) gave DFT its first guess. It also pushed the atoms around this vacancy to look for other minima, and the lowest that it reached in that way led DFT to a higher form. Six further starting structures for DFT, on one of the sites, had a new bond or two between the vacancy's anions. One of those gave the lowest form. Such a starting structure might lower another site too. Also relaxed: Ti1 from a pushed guess, 0.26 eV higher (its largest move is O's 0.82 Å and its shortest new contact is O–O at 1.21 Å); Ti1 from its first guess, 1.36 eV higher (its largest move is O's 1.44 Å and its shortest new contact is O–O at 1.34 Å); Ti1 from a starting structure with bonded anions, 1.48 eV higher (its largest move is O's 1.40 Å and its shortest new contact is O–O at 1.44 Å); Ti1 from a starting structure with bonded anions, 1.67 eV higher; Ti1 from a starting structure with bonded anions, 1.90 eV higher; Ti1 from the undistorted crystal, 2.79 eV higher; Ti1 from a starting structure with bonded anions, 3.28 eV higher. A further site was relaxed only with that potential, which puts Ti2 higher, though it can misrank them.", "The remaining notes are on the crystal's structure and ground state.", "Without spin–orbit coupling, a wide gap in r²SCAN of an oxide of Bi is typically within about 10% of the measured edge of absorption."]}, "run_times": {"this_property": ["The learned potential PET-OMat, relaxations of a supercell with a vacancy (84 atoms, 2 defect positions): 81 s on 16 vCPUs (Intel Xeon).", "r²SCAN relaxation in a fixed cell, 15 runs (6 k-points): from 56 s (85 atoms, 9 steps) to 3.1 min (84 atoms, spin-polarised, 15 steps) on 16 vCPUs (AMD EPYC), summing to 29 min.", "r²SCAN single point, 18 runs (84 atoms, spin-polarised): from 41 s to 1.9 min (both of those: 6 k-points) on 16 vCPUs (AMD EPYC), summing to 17 min.", "r²SCAN single point, 2 runs (17 atoms): 7 s (30 k-points) and 21 s (80 k-points) on 4 vCPUs (AMD EPYC).", "r²SCAN single point, 7 runs (84 atoms, 6 k-points, spin-polarised): 1.7 to 3.4 min each on 16 vCPUs (AMD EPYC), summing to 18 min.", "Together these used 18 vCPU-hours.", "Its runs, timed or not, include those on the perfect crystal, but not any shared ones behind its element's energy."]}}